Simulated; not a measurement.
{"formula": "TaW5Mo3", "space_group": "P-1", "property": "plasma frequency and Fermi velocity", "method": {"name": "r²SCAN", "program": "The DFT code and BoltzTraP2 26.3.1", "known_error": "In our tests on 28 metals, its plasma frequencies missed the measured ones by 13% in the median and were mostly too high, most of all in the magnets Fe and FeSn, at 1.7 and 2.6 times the measured."}, "notes": ["The sums over the Fermi surface are at 300 K, without spin–orbit coupling. The plasma frequency is Drude's, unscreened. All electrons are taken to have one mean free path λ, which isn't calculated. Correlations that make electrons heavier are left out."], "caution": "Some of these results are doubtful; see the notes after them.", "values": {"plasma_frequency_eV": 6.02, "rms_fermi_velocity_1e5_m_per_s": 7.56, "resistivity_times_mean_free_path_1e-16_ohm_m2": 10.9, "lowest_plasma_frequency_eV": 5.87, "highest_plasma_frequency_eV": 6.28, "resistivity_times_mean_free_path_along_best_axis_1e-16_ohm_m2": 9.98, "resistivity_times_mean_free_path_along_worst_axis_1e-16_ohm_m2": 11.6}, "structure": {"cell": {"a": 5.266, "b": 7.1, "c": 8.252, "alpha": 104.96, "beta": 100.01, "gamma": 97.74}, "sites": [["Ta", "2i", 0.1643, 0.6649, 0.167], ["W", "2i", 0.0008, 0.0024, 0.3347], ["W", "2i", 0.1708, 0.6705, 0.8306], ["W", "2i", 0.3301, 0.3323, 0.6647], ["W", "2i", 0.3335, 0.3341, 0.3337], ["W", "2i", 0.4989, 0.9997, 0.8328], ["Mo", "1a", 0, 0, 0], ["Mo", "1f", 0.5, 0, 0.5], ["Mo", "2i", 0.1661, 0.6672, 0.5015], ["Mo", "2i", 0.3354, 0.3314, 0.9999]], "relaxed_in": "r²SCAN", "starting_structure": "a calculated one from the Alexandria database"}, "ground_state": {"method": "r²SCAN", "program": "dft", "energy_above_hull_meV_per_atom": 17, "magnetic_order": "none"}, "notes_on_the_results": {"notes": ["The plasma frequency is 6.28 eV at 24° from the normal to the bc plane, 5.88 at 13° from [101] and 5.87 at 23° from the normal to the ac plane, with a root mean square of 6.02. On their own k-mesh, these sums have 0.39 states per eV and atom at the Fermi level.", "The resistivity times λ is 9.98 × 10⁻¹⁶ Ω m² at 17° from a, 11.3 at 5° from the normal to the ab plane and 11.6 at 9° from b, with a harmonic mean of 10.9.", "These figures aren't quite converged: between the two densest k-meshes that were used, the lowest, the middle and the highest plasma frequency differ by 0.31, 0.24 and 0.18 eV, and their root mean square by 4%.", "A check of the slopes at some points suggests that the interpolation makes the plasma frequency about 5% too low."]}, "run_times": {"this_property": ["r²SCAN single point with band energies, 24 runs (18 atoms, 168 k-points): from 34 s to 2.8 min (both of those: bands at 705 k-points) on 16 vCPUs, summing to 32 min.", "BoltzTraP2, band interpolation and Boltzmann transport, 4 runs (18 atoms): from 8 s (11 bands, 146 irreducible k-points) to 55 s (12 bands, 3,001 irreducible k-points) on 4 vCPUs (Intel Xeon), summing to 86 s.", "BoltzTraP2, band interpolation and Boltzmann transport (18 atoms, 12 bands, 8,453 irreducible k-points): 2.5 min on 32 vCPUs (AMD EPYC).", "Together these used 9.9 vCPU-hours."]}}